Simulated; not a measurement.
{"series": "WOI*, on the clean faces of conductors", "what_changes": "the face", "about": "These values are gathered from the members' own records, and the series may have further members that aren't given here. A pair of members is compared in the methods that have both. The methods disagree on it if two put it in opposite orders, each by more than any stated margin, and it's otherwise too close to tell if one is within that margin. Signs are counted likewise. A percentage is null where the mean size is within the margin. Agreement between methods doesn't show that they're right.", "quantities": [{"quantity": "the energy of WOI(g) → WOI*, in eV", "methods_and_checks": ["Plane-wave PAW DFT. rev-vdW-DF2 made the structures and vibrations, from starts that learned potentials proposed, and r²SCAN+rVV10, optB88-vdW and RPBE are single points on those structures. optB88-vdW is close kin to rev-vdW-DF2, so their agreement shows little, and RPBE has no dispersion, so it binds large fragments too weakly. A star marks what is adsorbed. Each fragment is alone in its cell on a clean face, where a film that grows is crowded and rough. Energies are electronic, with no zero-point energy unless they say so. Against 9 binding energies of H, O and small molecules on Ru, Rh and Ir, derived from measurements, the mean absolute error was 0.33 eV (29% of the mean size) in rev-vdW-DF2, 0.49 (43%) in r²SCAN+rVV10, 0.33 (29%) in optB88-vdW and 0.29 (25%) in RPBE. In rev-vdW-DF2, all of them were too strong. RPBE's error is mostly that of NH₃ and two alkanes, which it binds too weakly or not at all. In rev-vdW-DF2, 7 differences between them of over 0.2 eV (0.61 on average) were 25% off, and 100% had the right sign. So rev-vdW-DF2 missed our pass mark (0.2 eV and 25%, with differences under 50% off and 85% right in sign). Trends between faces are barely tested. No measured case had a halogen, a precursor or a large ligand, or was on Mo or a compound. In all 26 whole reactions that were checked against tabulated enthalpies (of metal halides, carbonyls and RuO₄), all four methods put the way from the gaseous precursor to the film too far uphill, by a mean 1.6 to 1.9 eV a molecule (47% to 57% of the mean size). Their spread doesn't show this error, and how it's shared among the steps is unknown."], "members": [{"member": "W(110)", "rev-vdW-DF2": -6.93, "r²SCAN+rVV10": -7.05, "optB88-vdW": -6.82, "RPBE": -5.54}, {"member": "tetragonal WSi₂(112)", "rev-vdW-DF2": -6.29, "r²SCAN+rVV10": -6.46, "optB88-vdW": -6.15, "RPBE": -5.05}], "agreement": {"margin": 0.05, "all methods but RPBE": {"on_each_member's_sign": {"agree": 2, "disagree": 0}, "on_each_pair's_order": {"agree": 1, "disagree": 0}}, "all methods": {"on_each_member's_sign": {"agree": 2, "disagree": 0}, "on_each_pair's_order": {"agree": 1, "disagree": 0}}, "r²SCAN+rVV10 against rev-vdW-DF2": {"on_each_member's_sign": {"agree": 2, "disagree": 0}, "on_each_pair's_order": {"agree": 1, "disagree": 0}, "mean_difference": -0.145, "mean_absolute_difference_as_percent_of_the_mean_size": 2.2, "mean_absolute_difference_in_changes_between_members_as_percent_of_their_mean_size": 7.8}, "optB88-vdW against rev-vdW-DF2": {"on_each_member's_sign": {"agree": 2, "disagree": 0}, "on_each_pair's_order": {"agree": 1, "disagree": 0}, "mean_difference": 0.125, "mean_absolute_difference_as_percent_of_the_mean_size": 1.9, "mean_absolute_difference_in_changes_between_members_as_percent_of_their_mean_size": 4.7}, "RPBE against rev-vdW-DF2": {"on_each_member's_sign": {"agree": 2, "disagree": 0}, "on_each_pair's_order": {"agree": 1, "disagree": 0}, "mean_difference": 1.31, "mean_absolute_difference_as_percent_of_the_mean_size": 19.9, "mean_absolute_difference_in_changes_between_members_as_percent_of_their_mean_size": 23.4}}}]}